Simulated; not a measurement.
{"material": "amorphous Si₇₅Zr₂₅ oxide", "nominal_atomic_percent": {"O": 66.67, "Si": 25.0, "Zr": 8.33}, "how_its_cells_were_made": "The learned potential PET-MAD-S 1.6 cooled 6 melts of about 100 atoms (starting temperature 4200 to 4500 K) at 92 to 99 K/ps, with its pressure corrected to DFT's, to 45% of their starting temperature, and then to 300 K in a few ps. VASP, in r²SCAN+rVV10 without spin, then relaxed each glass's atoms and volume at 0 K. Springs kept the hot anions from pairing. So fast a quench leaves more disorder than a real glass has, and the composition may really crystallise or unmix.", "cells": 6, "density": {"method": "The volume that VASP's r²SCAN+rVV10 gave after the learned potential's quench.", "known_error": "It was 4% from the measured density (root mean square) in 45 oxide glasses and dense films.", "g_per_cm3": 2.85}, "thermal_conductivity": {"method": "Calculated by the harmonic theory of Allen and Feldman, in r²SCAN+rVV10 without spin, by our plane-wave PAW DFT code. That relaxed each cell's atoms again at its volume, to 0.003 eV/Å, and found its force constants by perturbation theory, at 500 eV and Γ. They were interpolated to 4×4×4 wavevectors, with the long-ranged forces of the Born charges. A mode's diffusivity sums its couplings to the others by the heat flux, and we gave that sum's delta function a Gaussian's standard deviation of 1.4 meV, which is four spacings of the lower half of the modes. The modes have Bose–Einstein statistics, and the structure is frozen at every temperature. Anharmonicity, the long free paths of sound waves, any electrons' heat and a film's interfaces are left out.", "known_error": "It usually reads low, and it failed its check on films. For about 55 bulk oxide glasses at room temperature, it gave a median 0.8 of the measured value, and 0.65 to 1.1 for eight in ten. About a quarter of those were measured as diffusivities, which we multiplied by our own heat capacities. For 19 oxide and nitride films the median was 0.8 too, but that range was 0.5 to 1.6, and it predicted the changes between one laboratory's films no better than assuming none. In–Zn and In–Ga–Zn oxides read 0.45 to 0.75, and no oxide of Hf or Zr could be checked. Other temperatures are nearly unchecked, and the cold values can be much lower still, as Si₃N₄'s was at 100 K.", "numerical_tests": "In tests on three to fourteen oxide cells each, other k-points, a higher cutoff or HSE06 moved the value at 300 K by under 2%. Twice the atoms moved Al₂O₃'s by 2%, and SiO₂'s by −1 ± 8%. VASP's force constants, with our own sum, agreed within 3% in two cells.", "cautions": ["Some of these results are doubtful; see the notes after them."], "at_300_k_w_per_m_k": 0.737, "its_standard_error_over_the_cells": 0.02, "by_cell_at_300_k_w_per_m_k": {"1": 0.77, "2": 0.686, "3": 0.74, "4": 0.677, "5": 0.73, "6": 0.818}, "thermal_diffusivity_at_300_k_mm2_per_s": 0.416, "by_temperature_w_per_m_k": {"100 K": 0.394, "150 K": 0.528, "200 K": 0.62, "250 K": 0.686, "300 K": 0.737, "400 K": 0.808, "500 K": 0.853, "600 K": 0.884}, "notes_on_the_results": {"cautions": ["In cells 3, 4 and 5, some interpolated modes away from Γ are imaginary, and are left out."]}}, "minimum_thermal_conductivity": {"method": "Cahill and Pohl's formula, for comparison, with the speeds of sound from Voigt's averages of VASP's r²SCAN+rVV10 elastic constants. For those a learned potential proposed how the ions follow a strain.", "known_error": "For about 75 oxides and nitrides, the value at 300 K was a median 1.0 times the measured one, and 0.7 to 1.6 for eight in ten. Such cells' Young's moduli average about a fifth under the measured ones, so the speeds are probably a tenth low.", "longitudinal_and_transverse_speeds_km_per_s": [5.27, 3.05], "at_300_k_w_per_m_k": 0.94, "at_high_temperature_w_per_m_k": 1.1}, "thermodynamics": {"method": "Our harmonic sums over the same r²SCAN+rVV10 modes of our DFT code, at constant volume.", "known_error": "They weren't checked against measurements. They leave out anharmonicity, expansion, the glass transition and the configurational entropy.", "heat_capacity_j_per_g_k": {"100 K": 0.235, "150 K": 0.362, "200 K": 0.466, "250 K": 0.551, "300 K": 0.621, "400 K": 0.726, "500 K": 0.796, "600 K": 0.843}, "vibrational_entropy_at_300_k_j_per_k_and_mole_of_atoms": 15.6, "zero_point_energy_mev_per_atom": 95.4}, "vibrations": {"method": "Our sums over the same harmonic r²SCAN+rVV10 modes and Allen–Feldman diffusivities of our DFT code, with the cells pooled. A participation ratio is 1 where all atoms share a mode's energy equally.", "known_error": "They weren't checked against measurements. In four cells of various glasses, VASP's wavenumbers agreed within about 5 cm⁻¹ (root mean square). So small a cell describes the lowest band poorly, and overstates a localised mode's participation ratio.", "columns": ["per cent of the modes", "their mean diffusivity in mm²/s", "per cent of the conductivity at 300 K", "their mean participation ratio at Γ", "per cent of the infrared intensity at Γ, by the Born charges of every cell"], "by_wavenumber_per_cm": {"0 to 100": [7.0, 0.817, 21.7, 0.38, 0.3], "100 to 200": [13.1, 0.609, 29.2, 0.44, 1.1], "200 to 300": [13.4, 0.425, 19.4, 0.44, 3.3], "300 to 400": [13.0, 0.298, 11.8, 0.43, 6.2], "400 to 500": [11.5, 0.275, 8.4, 0.4, 10.2], "500 to 600": [7.2, 0.199, 3.2, 0.29, 4.9], "600 to 700": [5.0, 0.157, 1.4, 0.25, 4.5], "700 to 800": [5.5, 0.218, 1.7, 0.24, 6.0], "800 to 900": [4.9, 0.12, 0.7, 0.15, 8.6], "900 to 1000": [5.8, 0.158, 0.8, 0.15, 21.6], "1000 to 1100": [7.5, 0.235, 1.1, 0.21, 22.9], "1100 to 1200": [4.9, 0.276, 0.6, 0.15, 8.5], "1200 to 1300": [1.2, 0.154, 0.1, 0.05, 1.9]}}, "dielectric_response": {"method": "Perturbation theory in r²SCAN+rVV10 by our DFT code, on a shifted 2×2×2 mesh, with the ions' part from the harmonic modes at Γ. One soft mode can dominate that part in a cell, so these are medians over every cell.", "known_error": "These weren't themselves checked against measurements. In 356 oxide cells both constants were a median 2% above those of a method in VASP, whose static constant erred by about 25% against measured oxides. That one was 1.6 to 1.8 times too high for five of nine films with much La or Zr, and only 0.4 to 0.6 of the four highest measured constants, those of Nb₂O₅, SrTa₂O₆, LaLuO₃ and a bismuth borate.", "electronic_dielectric_constant": 2.59, "static_dielectric_constant": 6.59, "mean_born_charges_e": {"O": -1.81, "Si": 3.36, "Zr": 4.36}}, "run_times": ["r²SCAN+rVV10 relaxation, perturbation theory with a field and Allen–Feldman sums in our DFT code, 6 runs (99 to 102 atoms): 433 to 550 s each on 16 vCPUs (AMD EPYC)."]}